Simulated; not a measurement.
{"material": "amorphous Si₀.₈P₀.₂O₂.₁ on GaAs", "family": "amorphous insulators on silicon, germanium and other cubic channels", "design": {"channel": "GaAs", "host": "Si", "guest": "P", "share": 0.2, "nitrogen": 0}, "what": "one cell of amorphous Si₀.₈P₀.₂O₂.₁", "formula": "O84P8Si32", "method": "Quenched from the melt with the learned potential PET-MAD, which also gave the vibrations, and relaxed with its cell in r²SCAN (our DFT code). The gap with vibrations is from one snapshot, so its difference from the gap at rest is noisy. A gap is at Γ. It passes over one filled level for every 20 anions, and up to as many empty ones that are spread over fewer than ten atoms. The optical permittivity is from r²SCAN in VASP.", "check_against_measurements": {"summary": "This method failed its check, against internal photoemission from one group on 12 channels and photoemission from seven groups on silicon. Between channels, a change in the insulator's conduction edge over the channel's valence edge was 0.68 eV off (root mean square), where 0.5 was allowed and predicting no change gives 0.70. A change of insulator was 0.69 eV off for electrons, against 0.64, and 0.87 for holes, against 0.92. Without silica, both were about twice as far off as predicting no change. Against internal photoemission, the conduction edges of insulators other than silica lay 0.5 eV too low on silicon, on average, and 0.5 eV too high on germanium. Barriers for holes were 0.7 eV too high on average, and Al₂O₃'s and HfO₂'s on silicon 0.9 to 2.3 eV too high. Nine of the alloy channels weren't compared, SiGe among them. The channel's gap, which the barrier for electrons subtracts, is unchecked, as are the density, the permittivity and the bonds.", "properties": {}}, "caveats": ["By our own rule, a cell is partly crystallised if its cations' strongest Bragg peak is over half a perfect crystal's. Glassy ones have 0.15 to 0.4 of it, and some lie between.", "The hybrid's gaps of these glasses can miss those of real films by about 2 eV either way. Silica's is 9.9 eV against a measured 8.9 (Afanas'ev and Stesmans, 2000)."], "quench_ps": 13.8, "partly_crystallised": false, "density_g_cm3": 2.058, "optical_permittivity_zz": 2.047, "gap_ev": {"r2scan": 4.77, "hse06": 5.808, "dielectric_dependent_pbe0": 8.986, "dielectric_dependent_pbe0_with_vibrations": 8.816}, "cations": {"P": {"anions_around": 4.0, "median_bond_angstrom": 1.551}, "Si": {"anions_around": 4.0, "median_bond_angstrom": 1.623}}, "largest_force_left_ev_angstrom": 0.054, "structure_from_learned_potential": {"lattice_angstrom": [[12.574, 0.0, 0.0], [0.0, 12.574, 0.0], [0.0, 0.0, 12.574]], "sites_fractional": [["P", 0.0594, 0.3834, 0.9786], ["Si", 0.5138, 0.5438, 0.4439], ["O", 0.6883, 0.0542, 0.5363], ["Si", 0.3906, 0.1605, 0.6281], ["O", 0.9984, 0.7512, 0.6364], ["O", 0.5593, 0.5111, 0.5589], ["O", 0.9364, 0.8928, 0.4839], ["Si", 0.7809, 0.8956, 0.067], ["Si", 0.5904, 0.123, 0.4746], ["O", 0.7352, 0.3558, 0.2906], ["Si", 0.128, 0.3356, 0.4369], ["O", 0.3811, 0.067, 0.9634], ["P", 0.4209, 0.4962, 0.8914], ["O", 0.8615, 0.5565, 0.0577], ["O", 0.0855, 0.7581, 0.4476], ["O", 0.1691, 0.2134, 0.4348], ["Si", 0.5833, 0.727, 0.3477], ["O", 0.3088, 0.9549, 0.8052], ["O", 0.946, 0.4382, 0.9242], ["Si", 0.7127, 0.4775, 0.3157], ["O", 0.5878, 0.209, 0.2314], ["O", 0.177, 0.7991, 0.7458], ["O", 0.658, 0.2204, 0.4238], ["O", 0.4068, 0.122, 0.7497], ["O", 0.4274, 0.7233, 0.0738], ["Si", 0.2885, 0.8288, 0.8038], ["O", 0.9434, 0.4953, 0.2331], ["O", 0.9043, 0.706, 0.2148], ["P", 0.4717, 0.6297, 0.1441], ["O", 0.5442, 0.4754, 0.894], ["O", 0.7933, 0.3608, 0.0286], ["P", 0.9617, 0.8713, 0.9317], ["Si", 0.1529, 0.6568, 0.4084], ["O", 0.0239, 0.9399, 0.7097], ["O", 0.783, 0.2107, 0.6287], ["Si", 0.6729, 0.9079, 0.2565], ["O", 0.3641, 0.4948, 0.9914], ["O", 0.2294, 0.6177, 0.5044], ["Si", 0.4055, 0.9946, 0.069], ["Si", 0.0626, 0.484, 0.2741], ["O", 0.958, 0.0324, 0.3178], ["O", 0.8401, 0.9949, 0.1305], ["O", 0.3655, 0.2863, 0.6375], ["Si", 0.3119, 0.7825, 0.049], ["O", 0.8852, 0.0914, 0.502], ["Si", 0.658, 0.4447, 0.8447], ["O", 0.7148, 0.8329, 0.1599], ["Si", 0.088, 0.3031, 0.6559], ["O", 0.7848, 0.52, 0.424], ["O", 0.6165, 0.0062, 0.1989], ["O", 0.0589, 0.919, 0.9733], ["O", 0.5918, 0.8529, 0.3399], ["O", 0.3304, 0.4912, 0.6288], ["Si", 0.972, 0.0109, 0.4447], ["O", 0.1875, 0.3628, 0.71], ["P", 0.8413, 0.4646, 0.9835], ["O", 0.5458, 0.5566, 0.0948], ["O", 0.2268, 0.6875, 0.3091], ["O", 0.5904, 0.497, 0.3522], ["Si", 0.314, 0.3859, 0.7003], ["P", 0.9621, 0.2342, 0.8333], ["Si", 0.1709, 0.1265, 0.5299], ["O", 0.2911, 0.7819, 0.9229], ["Si", 0.4852, 0.7112, 0.793], ["O", 0.8879, 0.9521, 0.8655], ["Si", 0.9284, 0.01, 0.7583], ["Si", 0.5746, 0.8962, 0.9325], ["O", 0.9857, 0.7822, 0.8441], ["O", 0.8856, 0.6875, 0.4754], ["O", 0.3787, 0.4109, 0.809], ["O", 0.6704, 0.3203, 0.8629], ["O", 0.9857, 0.3081, 0.7377], ["O", 0.7091, 0.6987, 0.3863], ["O", 0.2933, 0.099, 0.5644], ["O", 0.7715, 0.9559, 0.3232], ["O", 0.4193, 0.6069, 0.8335], ["O", 0.6978, 0.911, 0.9678], ["O", 0.8784, 0.8258, 0.011], ["O", 0.5249, 0.9758, 0.8418], ["O", 0.527, 0.0698, 0.3735], ["O", 0.3904, 0.7801, 0.74], ["Si", 0.7435, 0.2576, 0.9515], ["O", 0.3145, 0.9046, 0.0928], ["O", 0.161, 0.5231, 0.1979], ["Si", 0.5334, 0.0923, 0.2433], ["Si", 0.6283, 0.576, 0.6443], ["O", 0.7283, 0.6335, 0.5777], ["O", 0.7593, 0.5067, 0.9014], ["O", 0.5067, 0.9202, 0.0388], ["O", 0.7941, 0.1573, 0.2666], ["O", 0.0766, 0.3655, 0.3248], ["O", 0.0398, 0.2594, 0.9228], ["O", 0.2297, 0.408, 0.4621], ["O", 0.5691, 0.6722, 0.7028], ["O", 0.0722, 0.5622, 0.3792], ["O", 0.1177, 0.1792, 0.6357], ["O", 0.5324, 0.6915, 0.2369], ["O", 0.8284, 0.0201, 0.6765], ["O", 0.5156, 0.6743, 0.4418], ["O", 0.4267, 0.0706, 0.1732], ["Si", 0.8441, 0.0387, 0.2536], ["Si", 0.8693, 0.592, 0.1877], ["O", 0.9842, 0.121, 0.7933], ["O", 0.0928, 0.0315, 0.4873], ["O", 0.0402, 0.3668, 0.0921], ["O", 0.0516, 0.3511, 0.5422], ["Si", 0.6959, 0.2346, 0.2994], ["O", 0.7475, 0.5548, 0.2231], ["Si", 0.2939, 0.5073, 0.5074], ["Si", 0.051, 0.8154, 0.7349], ["Si", 0.9776, 0.7755, 0.5114], ["P", 0.7774, 0.635, 0.4651], ["O", 0.5011, 0.147, 0.5628], ["O", 0.3953, 0.5064, 0.4285], ["O", 0.5516, 0.7769, 0.8824], ["O", 0.3691, 0.5837, 0.1996], ["O", 0.2251, 0.707, 0.1049], ["P", 0.7933, 0.1033, 0.5867], ["O", 0.7013, 0.1612, 0.0112], ["O", 0.6701, 0.4876, 0.7247], ["O", 0.1474, 0.4327, 0.9224], ["Si", 0.407, 0.0318, 0.8405], ["Si", 0.2431, 0.6215, 0.199], ["O", 0.848, 0.2378, 0.8676]]}, "structure_after_r2scan": {"lattice_angstrom": [[12.372, -0.196, -0.248], [-0.196, 13.166, -0.258], [-0.248, -0.258, 12.351]], "sites_fractional": [["P", 0.0671, 0.4027, 0.9698], ["Si", 0.5045, 0.5479, 0.4228], ["O", 0.6871, 0.0529, 0.5462], ["Si", 0.3923, 0.1599, 0.6373], ["O", 0.9754, 0.774, 0.6345], ["O", 0.5572, 0.5205, 0.5387], ["O", 0.9514, 0.8775, 0.4544], ["Si", 0.7806, 0.9056, 0.0747], ["Si", 0.5908, 0.1222, 0.4875], ["O", 0.7163, 0.3504, 0.3011], ["Si", 0.1285, 0.3229, 0.4212], ["O", 0.3724, 0.0535, 0.9643], ["P", 0.4227, 0.5013, 0.8978], ["O", 0.8681, 0.5627, 0.0569], ["O", 0.0911, 0.7316, 0.4649], ["O", 0.1617, 0.204, 0.4214], ["Si", 0.5855, 0.7312, 0.3483], ["O", 0.3102, 0.9387, 0.7976], ["O", 0.9501, 0.4498, 0.9177], ["Si", 0.7028, 0.4703, 0.3107], ["O", 0.5847, 0.1901, 0.2387], ["O", 0.1629, 0.7999, 0.739], ["O", 0.6589, 0.2143, 0.4363], ["O", 0.3999, 0.1114, 0.7552], ["O", 0.421, 0.728, 0.0639], ["Si", 0.2804, 0.8192, 0.7994], ["O", 0.9469, 0.4832, 0.225], ["O", 0.9037, 0.6853, 0.2421], ["P", 0.4755, 0.6472, 0.1357], ["O", 0.5453, 0.4737, 0.9003], ["O", 0.7983, 0.3745, 0.021], ["P", 0.9683, 0.8848, 0.9459], ["Si", 0.1565, 0.6376, 0.4163], ["O", 0.0248, 0.9526, 0.7229], ["O", 0.8079, 0.2011, 0.6261], ["Si", 0.6756, 0.9107, 0.2703], ["O", 0.3674, 0.5059, 0.9988], ["O", 0.2312, 0.5946, 0.5146], ["Si", 0.3965, 0.9853, 0.0697], ["Si", 0.072, 0.4712, 0.258], ["O", 0.9616, 0.0412, 0.3218], ["O", 0.8335, 0.0097, 0.1359], ["O", 0.3687, 0.2786, 0.6571], ["Si", 0.3013, 0.7794, 0.0483], ["O", 0.8895, 0.059, 0.5166], ["Si", 0.6536, 0.4485, 0.8388], ["O", 0.7244, 0.8438, 0.1708], ["Si", 0.0858, 0.3027, 0.6398], ["O", 0.7748, 0.5166, 0.4249], ["O", 0.6012, 0.991, 0.2125], ["O", 0.0742, 0.9149, 0.9941], ["O", 0.6115, 0.8506, 0.3617], ["O", 0.3514, 0.4737, 0.6222], ["Si", 0.9765, 0.9983, 0.4429], ["O", 0.1867, 0.3685, 0.6954], ["P", 0.8456, 0.4738, 0.9779], ["O", 0.5534, 0.5827, 0.085], ["O", 0.2323, 0.6782, 0.3224], ["O", 0.5789, 0.5006, 0.3305], ["Si", 0.3173, 0.3829, 0.6993], ["P", 0.9655, 0.2467, 0.8249], ["Si", 0.1713, 0.128, 0.5218], ["O", 0.2751, 0.7771, 0.9198], ["Si", 0.4796, 0.7065, 0.79], ["O", 0.9047, 0.9749, 0.89], ["Si", 0.9338, 0.0219, 0.7753], ["Si", 0.5694, 0.8965, 0.9318], ["O", 0.9749, 0.8033, 0.8473], ["O", 0.886, 0.6779, 0.4744], ["O", 0.3711, 0.417, 0.8164], ["O", 0.6708, 0.3301, 0.8501], ["O", 0.986, 0.3082, 0.7238], ["O", 0.7049, 0.6863, 0.3864], ["O", 0.2956, 0.1059, 0.5584], ["O", 0.7708, 0.9773, 0.3339], ["O", 0.4261, 0.604, 0.8375], ["O", 0.6947, 0.9141, 0.9727], ["O", 0.8811, 0.8431, 0.0215], ["O", 0.5233, 0.9737, 0.8419], ["O", 0.5197, 0.0666, 0.386], ["O", 0.3761, 0.7615, 0.7372], ["Si", 0.7456, 0.2723, 0.9408], ["O", 0.3065, 0.897, 0.0941], ["O", 0.173, 0.5226, 0.1938], ["Si", 0.5256, 0.0803, 0.2541], ["Si", 0.6216, 0.5785, 0.6382], ["O", 0.7299, 0.6319, 0.582], ["O", 0.7619, 0.5112, 0.893], ["O", 0.4986, 0.9174, 0.0365], ["O", 0.7974, 0.1672, 0.2787], ["O", 0.0888, 0.357, 0.3039], ["O", 0.0479, 0.2831, 0.9149], ["O", 0.2345, 0.3884, 0.4637], ["O", 0.5618, 0.6705, 0.697], ["O", 0.0811, 0.5427, 0.373], ["O", 0.1185, 0.1849, 0.6262], ["O", 0.5402, 0.7176, 0.2259], ["O", 0.8245, 0.0237, 0.697], ["O", 0.5042, 0.6726, 0.4238], ["O", 0.4166, 0.0598, 0.1782], ["Si", 0.8431, 0.0536, 0.2616], ["Si", 0.8721, 0.5787, 0.1949], ["O", 0.9898, 0.1346, 0.7982], ["O", 0.0989, 0.0255, 0.4893], ["O", 0.0551, 0.3872, 0.0857], ["O", 0.0455, 0.3392, 0.5218], ["Si", 0.6916, 0.2308, 0.3109], ["O", 0.7491, 0.5313, 0.215], ["Si", 0.2971, 0.4915, 0.5041], ["Si", 0.0388, 0.8306, 0.7366], ["Si", 0.9781, 0.7696, 0.5036], ["P", 0.7745, 0.628, 0.4663], ["O", 0.507, 0.1511, 0.579], ["O", 0.3847, 0.503, 0.4115], ["O", 0.5474, 0.7814, 0.8772], ["O", 0.3796, 0.6007, 0.2], ["O", 0.2219, 0.7063, 0.1128], ["P", 0.8009, 0.0931, 0.5958], ["O", 0.7058, 0.181, 0.0007], ["O", 0.6521, 0.4907, 0.7185], ["O", 0.1523, 0.4537, 0.9134], ["Si", 0.403, 0.0221, 0.84], ["Si", 0.2488, 0.6241, 0.2039], ["O", 0.8513, 0.2533, 0.8585]]}, "run_times": ["r²SCAN and HSE06 on the channel's crystal in our DFT code (8 atoms): 46 s on 16 vCPUs (Intel Xeon).", "melt, quench and vibrations of the glass with PET-MAD, 6 runs (124 atoms): 1,257 to 6,115 s each on 4 vCPUs (AMD EPYC, Intel Xeon).", "r²SCAN relaxation of the glass in our DFT code, 6 runs (124 atoms): 129 to 330 s each on 16 vCPUs (AMD EPYC, Intel Xeon).", "levels of the glass in our DFT code, once with HSE06 and twice with dielectric-dependent PBE0, 6 runs (124 atoms): 301 to 378 s each on 16 vCPUs (AMD EPYC).", "melt and quench of the insulator on the channel with PET-MAD, 10 runs (255 atoms): 1,343 to 5,840 s each on 16 vCPUs (AMD EPYC).", "r²SCAN relaxation of the stack in our DFT code, 10 runs (255 atoms): 295 to 1,275 s each on 16 vCPUs (AMD EPYC, Intel Xeon)."]}